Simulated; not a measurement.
{"formula": "C7H4O3S", "space_group": "P2_1/c", "property": "Bader charges", "method": {"name": "r²SCAN+rVV10, with Bader's analysis of the density", "program": "our DFT code", "known_error": "In our tests on over 100 crystals, our DFT code's and VASP's mean charges of an element differed by 0.01 e in the median, and by about 0.3 e at most, in perchlorates, where our DFT code's match a calculation with all the electrons."}, "notes": ["Sites are numbered by element in the order of the structure's list, and are given only where an element's atoms differ by 0.05 e or more.", "A Bader charge is not an oxidation state: in a salt it's usually smaller, and in an alloy it also counts how the atoms share the space.", "Our own script averages the atoms' charges, and gives any maximum of the density on a bond between two like atoms of a non-metal or metalloid to those atoms.", "The remaining notes are on the crystal's structure and ground state.", "In a crystal of molecules, the gap in r²SCAN+rVV10 was typically 35 to 45% narrower than by G₀W₀ in our tests."], "structure": {"cell": {"a": 3.697, "b": 10.659, "c": 16.322, "beta": 91.99}, "sites": [["C", "4e", 0.0428, 0.1473, 0.4146], ["C", "4e", 0.0478, 0.1642, 0.8302], ["C", "4e", 0.1035, 0.5938, 0.6082], ["C", "4e", 0.1176, 0.209, 0.3431], ["C", "4e", 0.1107, 0.7188, 0.0238], ["C", "4e", 0.1805, 0.653, 0.5351], ["C", "4e", 0.3347, 0.2273, 0.2146], ["H", "4e", 0.101, 0.0486, 0.4235], ["H", "4e", 0.1645, 0.4953, 0.6169], ["H", "4e", 0.3018, 0.6003, 0.4864], ["H", "4e", 0.3148, 0.7153, 0.9171], ["O", "4e", 0.1884, 0.6588, 0.9539], ["O", "4e", 0.2718, 0.1491, 0.2781], ["O", "4e", 0.4825, 0.1888, 0.1542], ["S", "4e", 0.1828, 0.1199, 0.7328]], "relaxed_in": "r²SCAN+rVV10", "starting_structure": "a measured one from the Crystallography Open Database"}, "values": {"mean_charges_e": {"C": 0.34, "H": 0.24, "O": -1.2, "S": 0.3}, "charges_of_unlike_sites_e": {"C1": 0.05, "C2": -0.18, "C3": 0.01, "C4": 0.42, "C5": 0.58, "C6": -0.01, "C7": 1.48, "H1": 0.14, "H2": 0.1, "H3": 0.07, "H4": 0.64, "O1": -1.21, "O2": -1.15, "O3": -1.24}, "mean_basin_volumes_Å3": {"C": 9.2, "H": 5.1, "O": 16.5, "S": 24.4}}, "ground_state": {"method": "r²SCAN+rVV10", "program": "our DFT code", "energy_above_hull_meV_per_atom": 222, "magnetic_order": "none"}, "run_times": {"this_property": ["Our DFT code, r²SCAN+rVV10 single point with Bader charges (60 atoms, 60 k-points): 53 s on 16 vCPUs (Intel Xeon)."]}}